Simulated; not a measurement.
{"material": "amorphous Sn₇₁Ga₂₁In₈ oxide", "nominal_atomic_percent": {"Ga": 7.36, "In": 2.8, "O": 64.97, "Sn": 24.87}, "how_its_cells_were_made": "The learned potential PET-MAD-S 1.6 cooled 6 melts of about 99 atoms (starting temperature 3400 to 3700 K) at 74 to 81 K/ps, with its pressure corrected to DFT's, to 45% of their starting temperature, and then to 300 K in a few ps. VASP, in r²SCAN+rVV10 without spin, then relaxed each glass's atoms and volume at 0 K. Springs kept the hot anions from pairing. So fast a quench leaves more disorder than a real glass has, and the composition may really crystallise or unmix.", "cell": "Number 6 of 6. One cell's values scatter about the glass's.", "atoms_in_the_cell": {"Ga": 7, "In": 3, "O": 63, "Sn": 24}, "structure": {"method": "A learned potential's quench, last relaxed in r²SCAN+rVV10 by our DFT code.", "cubic_cell_side_angstrom": 10.734, "positions_angstrom": {"Ga": [[3.74, 4.06, 7.54], [7.75, 1.84, 1.42], [2.53, 1.89, 9.74], [5.46, 0.91, 10.7], [1.69, 6.43, 3.35], [9.33, 3.25, 6.99], [8.68, 4.53, 10.21]], "In": [[3.71, 4.17, 4.11], [0.48, 10.28, 9.73], [1.1, 9.2, 5.34]], "O": [[2.54, 7.96, 4.11], [5.01, 10.39, 1.29], [0.43, 8.19, 9.09], [5.01, 9.32, 7.07], [10.62, 9.28, 0.86], [7.13, 9.62, 5.7], [5.59, 1.66, 4.51], [8.64, 3.34, 8.73], [5.83, 1.97, 1.69], [3.07, 5.43, 2.54], [9.33, 5.8, 1.04], [1.02, 1.35, 10.66], [5.71, 4.67, 4.47], [1.37, 5.85, 9.92], [10.48, 3.36, 4.18], [10.67, 5.9, 3.74], [6.98, 1.77, 10.13], [0.85, 3.94, 1.62], [8.03, 7.11, 5.84], [3.72, 8.19, 9.04], [5.5, 7.31, 5.12], [3.63, 5.82, 7.94], [4.02, 0.81, 9.48], [7.44, 3.24, 6.38], [0.68, 6.45, 6.94], [1.21, 7.06, 1.51], [4.75, 9.99, 4.09], [4.1, 5.72, 0.05], [1.67, 0.43, 8.19], [8.0, 8.6, 8.07], [6.77, 0.78, 7.38], [5.91, 6.8, 2.61], [5.31, 3.79, 8.55], [8.06, 4.79, 3.5], [8.59, 8.08, 0.05], [2.99, 2.97, 0.49], [6.45, 6.31, 7.86], [2.47, 2.99, 8.32], [3.15, 2.41, 3.17], [8.18, 10.69, 1.14], [8.2, 2.09, 3.33], [0.49, 3.21, 6.69], [6.99, 5.21, 10.63], [10.64, 1.13, 2.45], [8.22, 7.82, 2.76], [2.28, 8.68, 6.99], [5.93, 7.56, 10.58], [2.54, 0.18, 2.35], [8.85, 3.3, 0.98], [3.7, 0.64, 6.56], [1.1, 0.66, 5.24], [3.64, 8.18, 1.81], [5.96, 9.99, 9.75], [10.09, 8.86, 6.51], [9.36, 1.39, 6.29], [2.41, 9.55, 10.69], [0.41, 9.04, 3.36], [2.24, 5.4, 4.96], [9.38, 5.04, 6.4], [3.43, 3.21, 5.96], [9.27, 10.72, 8.88], [9.07, 10.4, 4.25], [9.44, 6.03, 9.19]], "Sn": [[1.59, 1.97, 1.8], [9.34, 9.54, 2.49], [3.4, 10.01, 8.05], [5.54, 0.14, 5.84], [0.43, 4.9, 5.52], [6.98, 3.16, 4.44], [4.41, 8.86, 0.09], [7.34, 6.86, 1.1], [1.76, 9.1, 1.83], [5.4, 5.81, 9.4], [9.46, 6.97, 7.36], [10.06, 1.38, 4.33], [8.69, 10.29, 6.82], [9.82, 4.4, 2.51], [4.47, 8.04, 3.59], [2.0, 1.83, 6.63], [4.47, 0.88, 2.84], [2.44, 4.96, 0.68], [6.43, 7.98, 6.85], [2.07, 7.07, 8.3], [6.84, 2.54, 8.28], [7.89, 9.74, 9.95], [10.54, 7.1, 10.69], [7.14, 6.42, 4.19]]}}, "density": {"method": "The volume that VASP's r²SCAN+rVV10 gave after the learned potential's quench.", "known_error": "It was 4% from the measured density (root mean square) in 45 oxide glasses and dense films.", "g_per_cm3": 6.3}, "thermal_conductivity": {"method": "Calculated by the harmonic theory of Allen and Feldman, in r²SCAN+rVV10 without spin, by our plane-wave PAW DFT code. That relaxed the cell's atoms again at its volume, to 0.003 eV/Å, and found its force constants by perturbation theory, at 500 eV and Γ. They were interpolated to 4×4×4 wavevectors, with the long-ranged forces of the Born charges. A mode's diffusivity sums its couplings to the others by the heat flux, and we gave that sum's delta function a Gaussian's standard deviation of 1.1 meV, which is four spacings of the lower half of the modes. The modes have Bose–Einstein statistics, and the structure is frozen at every temperature. Anharmonicity, the long free paths of sound waves, any electrons' heat and a film's interfaces are left out.", "known_error": "It usually reads low, and it failed its check on films. For about 55 bulk oxide glasses at room temperature, it gave a median 0.8 of the measured value, and 0.65 to 1.1 for eight in ten. About a quarter of those were measured as diffusivities, which we multiplied by our own heat capacities. For 19 oxide and nitride films the median was 0.8 too, but that range was 0.5 to 1.6, and it predicted the changes between one laboratory's films no better than assuming none. In–Zn and In–Ga–Zn oxides read 0.45 to 0.75, and no oxide of Hf or Zr could be checked. Other temperatures are nearly unchecked, and the cold values can be much lower still, as Si₃N₄'s was at 100 K.", "at_300_k_w_per_m_k": 0.814, "along_x_y_and_z_at_300_k_w_per_m_k": [0.802, 0.803, 0.836], "by_temperature_w_per_m_k": {"100 K": 0.427, "150 K": 0.577, "200 K": 0.684, "250 K": 0.76, "300 K": 0.814, "400 K": 0.881, "500 K": 0.918, "600 K": 0.94}}, "dielectric_response": {"method": "Perturbation theory in r²SCAN+rVV10 by our DFT code, on a shifted 2×2×2 mesh, with the ions' part from the harmonic modes at Γ. One soft mode can dominate that part in a cell.", "known_error": "These weren't themselves checked against measurements. In 356 oxide cells both constants were a median 2% above those of a method in VASP, whose static constant erred by about 25% against measured oxides. That one was 1.6 to 1.8 times too high for five of nine films with much La or Zr, and only 0.4 to 0.6 of the four highest measured constants, those of Nb₂O₅, SrTa₂O₆, LaLuO₃ and a bismuth borate.", "electronic_dielectric_constant": 4.17, "static_dielectric_constant": 13.6, "mean_born_charges_e": {"Ga": 3.02, "In": 3.41, "O": -2.06, "Sn": 4.11}}, "run_times": ["r²SCAN+rVV10 relaxation, perturbation theory with a field and Allen–Feldman sums in our DFT code (97 atoms): 818 s on 16 vCPUs (AMD EPYC)."]}